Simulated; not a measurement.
{"formula": "Ba2LaCu3O7", "space_group": "Pmmm", "property": "magnetic moments under pressure", "method": {"name": "r²SCAN, from cells of slightly less and more volume with the shape and atoms relaxed, at 0 K", "program": "dft", "known_error": "In our tests of r²SCAN on three strongly magnetic metals, the net moment's fall with pressure was within 12% of the measured one in two of them, but three times too small in YFe₂, and in 29 crystals whose d ln m/d ln V was 1 or more, another meta-GGA found no magnetic order in half, and typically differed by a factor of two in the rest."}, "notes": ["The remaining notes are on the crystal's structure and ground state.", "Without a U, r²SCAN can turn an insulating oxide or halide with moments into a metal.", "r²SCAN can give a metal moments that are too large, or that the real one lacks, and can choose the wrong order."], "caution": "The crystal's structure or ground state is in some doubt; see the notes after the results.", "values": {"log_moment_slope_with_log_volume": 0.99, "hydrostatic_bulk_modulus_GPa": 123}, "structure": {"cell": {"a": 3.888, "b": 3.912, "c": 11.781}, "sites": [["Ba", "2q", 0, 0, 0.3214], ["La", "1a", 0, 0, 0], ["Cu", "1h", 0.5, 0.5, 0.5], ["Cu", "2t", 0.5, 0.5, 0.1566], ["O", "1d", 0.5, 0, 0.5], ["O", "2r", 0, 0.5, 0.1347], ["O", "2s", 0.5, 0, 0.1337], ["O", "2t", 0.5, 0.5, 0.3436]], "relaxed_in": "r²SCAN", "starting_structure": "a calculated one from the Materials Project"}, "ground_state": {"method": "r²SCAN", "program": "dft", "energy_above_hull_meV_per_atom": 5, "magnetic_order": "antiferromagnetic"}, "notes_on_the_results": {"notes": ["With 2% less and more volume (steps of 0.02 in ln V), and the shape and atoms relaxed, in the same magnetic order, the pressure changes by +2.59 and −2.33 GPa, which is a bulk modulus of 123 GPa. Each 1% of volume changes a by 0.28%, b by 0.25% and c by 0.47%.", "The integral of the spin density's size, which is 0.09 μB per atom, changes by −2.00% when squeezed and by +1.95% when stretched, so d ln m/d ln V is 0.99.", "The remaining notes are on the crystal's structure and ground state.", "Learned potentials relaxed some other structures of this formula and put them higher, and DFT didn't calculate them, so one may still be lower."]}, "run_times": {"this_property": ["r²SCAN relaxation in a fixed cell, 6 runs (26 atoms, 243 k-points, spin-polarised): from 41 s to 1.9 min (both of those: 4 steps) on 16 vCPUs (AMD EPYC), summing to 5.9 min."]}}